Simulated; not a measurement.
{"film": "amorphous ZrSiO₄", "guest": "Mo", "method": "Plane-wave PAW DFT in our DFT code, at Γ, in fixed periodic cells with one added atom of the guest. Many starts were proposed by a learned potential, and r²SCAN found every structure here, with a cutoff of 330 eV, coarse grids and a held total spin. Energies are single points at those structures, with a free spin and the program's search for lower electronic states, in r²SCAN, r²SCAN+rVV10 and PBEsol at 570 eV, and in HSE06 and DD-PBE0 at 510 eV. (The cutoffs are smooth, and the program's warnings quote their upper ends, 10% higher.) Another method may prefer another site, spin or path than r²SCAN's. DD-PBE0 is PBE0 with 1/ε∞ of exact exchange, here 0.3. A full shell with a wide gap was tested for a magnetic state only in r²SCAN. There is no spin–orbit coupling, and no thermal or zero-point term. A cell's highest filled and lowest empty Kohn–Sham levels are given where they lie at the guest, shifted for its images, which can put them outside the gap.", "cells": "The film is modelled by 6 periodic cells, with no surface, which were chosen from 8 for a low energy, a wide gap and few dangling bonds. First the learned potential PET-MAD-S 1.6 quenched them from the melt at a median rate of about 70 K/ps, with springs to keep hot anions from pairing. r²SCAN, in an earlier build of our DFT code, then aged each by keeping whichever of over 100 local disturbances lowered it, and r²SCAN+rVV10 relaxed it to zero stress. This record uses 2 of them.", "check_against_measurements": "We found no measured energy of solution or charge level to check these against. Ten ions' bonds in silica, two silicate glasses and As₂Se₃ were a mean of 3.7% from those in X-ray absorption, and mostly too long, which missed our mark of 3%. The measured ions have compensating charges nearby, which these lack, and six are in a glass of another composition.", "known_errors": "Cells scatter by a median 0.14 eV, and in 10 trials another seed's first search moved the stablest energy by a mean of 0.15 eV (each about 6% of a typical one), and at worst by 0.65 eV. In cells four times as large, 9 energies at charge +1 moved by a mean of 0.02 eV (about 1%), 16 at +2 by 0.10 eV (2%), and 10 at higher charges by 0.25 eV (5%), and at worst by 0.53 eV. About a tenth of charged sites have a potential that is centred away from the guest, and can be further off. VASP's r²SCAN, at the same structures, differed from 21 energies of solution by a mean of 0.04 eV (1.5%). A search twice as hard found a site over 0.1 eV lower for 16 of 81 charges, and ended that much higher for 3. Real films have rarer and deeper sites, and other defects, than a few small cells do, and their density may differ.", "film_alone": {"atoms_in_a_cell": {"O": 72, "Si": 18, "Zr": 18}, "density_g_per_cm3": 3.84, "r²SCAN_permittivity_at_Γ_as_a_median_of_three_cells": {"static": 10.43, "optical": 3.29}, "gap_at_Γ_eV": {"r²SCAN": 4.34, "r²SCAN+rVV10": 4.32, "PBEsol": 3.81, "HSE06": 5.51, "DD-PBE0": 6.78}}, "definitions": "An energy of solution is that of moving one atom from its own crystal (bcc Mo, relaxed in each semilocal method on a dense mesh), or from the vacuum, to the lowest site found in a cell. Any electrons go to or from the middle of that method's gap. A real contact sets another Fermi level, and each eV higher adds the charge × 1 eV, so a negative energy needn't mean that the metal dissolves. A charge is the whole cell's, and needn't be the guest's oxidation state. Its images are corrected by Kumagai and Oba's scheme. Charges from 0 to +5 were tried. A learned potential relaxed over 100 starts in a cell, in its voids and its bonds, and at each charge r²SCAN relaxed the lowest few and some others. In cell 1 r²SCAN also started from low sites found there for Ta, Al and Ir. In cell 2 r²SCAN also started from low sites found there for Au and Zn. The guest replaces no atom, so a slow reaction with the film could end lower. A charge has values only if r²SCAN leaves no loose electron, hole or spin in the film in at least half of the cells, though the film's own bonds may take up or give a pair of electrons. A level under 0 or over the gap lies in a band. Two of the film's atoms count as bonded up to 0.33 Å over their covalent radii's sum, unless both are Si, Ge, B or P and they share two or more N, O or C neighbours. A bond is listed as broken or made only if their distance also changes by over 0.5 Å, and a metal's contacts with metals, Si or Ge aren't listed.", "stablest_charge_at_mid-gap": {"r²SCAN": "+4", "r²SCAN+rVV10": "+4", "PBEsol": "+4", "HSE06": "+4", "DD-PBE0": "+4"}, "its_mean_energy_of_solution_eV": {"from_its_crystal": {"r²SCAN": 0.72, "r²SCAN+rVV10": 0.62, "PBEsol": 1.02}, "from_the_free_atom": {"r²SCAN": -4.9, "r²SCAN+rVV10": -5.37, "PBEsol": -6.1, "HSE06": -5.18, "DD-PBE0": -5.27}}, "references'_moments_μB": {"the_free_atom": 6.0}, "mean_charge_levels_over_the_valence_edge_eV": {"r²SCAN": {"+5/+4": 1.31, "+4/+3": 2.38, "+3/+2": 2.44, "+2/+1": 3.07, "+1/0": 3.56}, "r²SCAN+rVV10": {"+5/+4": 1.31, "+4/+3": 2.38, "+3/+2": 2.43, "+2/+1": 3.06, "+1/0": 3.53}, "PBEsol": {"+5/+4": 1.08, "+4/+2": 2.41, "+2/+1": 2.66, "+1/0": 2.82}, "HSE06": {"+5/+4": 1.9, "+4/+3": 2.96, "+3/+2": 3.29, "+2/+1": 3.86, "+1/0": 4.46}, "DD-PBE0": {"+5/+4": 2.52, "+4/+3": 3.5, "+3/+2": 4.0, "+2/+1": 4.59, "+1/0": 5.25}}, "methods_agree_on": {"the_stablest_charge": true, "the_sign_from_its_crystal": true, "the_sign_from_the_free_atom": true}, "by_charge": {"0": {"mean_from_its_crystal_eV": {"r²SCAN": 3.49, "r²SCAN+rVV10": 3.38, "PBEsol": 3.7}, "mean_from_the_free_atom_eV": {"r²SCAN": -2.13, "r²SCAN+rVV10": -2.61, "PBEsol": -3.42, "HSE06": -1.64, "DD-PBE0": -1.5}, "r²SCAN_lowest_sites": {"cell 1": {"from_its_crystal_eV": 3.29, "film's_bonds_changed": {"broken": {"Zr–O": 1}, "made": {"Zr–O": 1}}, "neighbours_Å": "O 1.98, O 2.11, O 2.18, O 2.21, Zr 2.71", "guest's_Bader_charge_e": 0.83, "cell's_moment_μB": 2.0, "guest's_Hirshfeld_moment_μB": 1.47, "highest_filled_level": {"over_the_film's_valence_edge_eV": 2.54, "share_on_the_guest": 0.43}, "lowest_empty_level": {"over_the_film's_valence_edge_eV": 3.87, "share_on_the_guest": 0.38}, "atoms_within_3.6_Å_of_the_guest_xyz": "O -0.08 1.72 -0.99; O 1.68 0.04 1.27; O -0.29 -1.36 1.68; O -0.64 -1.47 -1.52; Zr -1.99 0.15 1.84; Zr -1.22 -2.50 0.19; Zr 0.04 3.07 0.61; Zr 1.75 -2.02 1.66; Si 2.93 1.02 1.47; O 0.72 -3.43 0.54"}, "cell 2": {"from_its_crystal_eV": 3.69, "film's_bonds_changed": "none", "neighbours_Å": "O 2.12, O 2.15, O 2.16, O 2.23, Zr 2.52", "guest's_Bader_charge_e": 0.88, "cell's_moment_μB": 2.0, "guest's_Hirshfeld_moment_μB": 1.81, "highest_filled_level": {"over_the_film's_valence_edge_eV": 2.9, "share_on_the_guest": 0.42}, "atoms_within_3.6_Å_of_the_guest_xyz": "O -0.35 1.60 1.35; O -0.01 -1.61 -1.42; O -1.89 -0.97 0.43; O 1.58 1.47 -0.55; Zr 0.98 0.20 -2.31; Si -2.78 -0.80 -1.00; O -2.54 0.61 -1.75; O 2.28 0.81 2.02; Zr 0.35 0.66 3.07; Si 2.50 1.78 0.77; Si -1.62 2.59 0.97; Zr 1.74 -2.62 -0.79; Si -2.34 -1.02 2.07; O -1.43 -0.07 2.97; O 2.94 -1.50 0.38; O -1.14 3.23 -0.46; O 0.69 -3.43 0.70; O 2.43 -1.18 -2.34; O 1.17 -1.12 3.19"}}}, "+1": {"mean_from_its_crystal_eV": {"r²SCAN": 2.1, "r²SCAN+rVV10": 2.01, "PBEsol": 2.79}, "mean_from_the_free_atom_eV": {"r²SCAN": -3.51, "r²SCAN+rVV10": -3.98, "PBEsol": -4.33, "HSE06": -3.34, "DD-PBE0": -3.36}, "r²SCAN_lowest_sites": {"cell 1": {"from_its_crystal_eV": 1.81, "charge_correction_in_that_eV": 0.07, "film's_bonds_changed": {"broken": {"Zr–O": 12, "Si–O": 1}, "made": {"Zr–O": 10, "Si–O": 1}}, "neighbours_Å": "O 2.03, O 2.07, O 2.10, O 2.13, O 2.21, O 2.22", "guest's_Bader_charge_e": 1.96, "cell's_moment_μB": 3.0, "guest's_Hirshfeld_moment_μB": 2.35, "highest_filled_level": {"over_the_film's_valence_edge_eV": 2.63, "share_on_the_guest": 0.63}, "atoms_within_3.6_Å_of_the_guest_xyz": "O 0.66 -1.21 -1.49; O -1.97 0.07 -0.62; O 0.00 1.84 -1.01; O -0.02 -1.71 1.27; O -1.15 1.20 1.46; O 1.78 -0.12 1.33; Si 1.10 -1.15 2.43; Zr -2.06 2.22 -0.34; Si -1.47 -2.60 1.23; Si -0.79 1.11 3.03; Si 0.35 -2.50 -2.35; O -0.06 -0.35 3.43; O 2.23 2.68 0.49; Zr 1.78 2.58 -1.60; Zr -3.25 -1.41 -0.50"}, "cell 2": {"from_its_crystal_eV": 2.39, "charge_correction_in_that_eV": 0.2, "film's_bonds_changed": "none", "neighbours_Å": "O 2.13, O 2.19, O 2.30, O 2.31", "guest's_Bader_charge_e": 1.2, "cell's_moment_μB": 3.0, "guest's_Hirshfeld_moment_μB": 2.74, "highest_filled_level": {"over_the_film's_valence_edge_eV": 2.77, "share_on_the_guest": 0.43}, "atoms_within_3.6_Å_of_the_guest_xyz": "O 1.54 -0.01 1.47; O -0.80 1.46 1.42; O -1.63 0.78 -1.42; O 0.70 -1.55 -1.56; Zr -0.10 -0.29 2.78; Si -0.17 2.89 0.97; Si 1.88 -0.75 -2.36; O -0.28 3.08 -0.60; O -0.42 -2.18 2.29; O 2.83 1.73 -0.28; O 1.23 0.53 -3.06; Zr -2.76 -0.65 -2.19"}}}, "+2": {"mean_from_its_crystal_eV": {"r²SCAN": 1.2, "r²SCAN+rVV10": 1.1, "PBEsol": 2.03}, "mean_from_the_free_atom_eV": {"r²SCAN": -4.41, "r²SCAN+rVV10": -4.88, "PBEsol": -5.09, "HSE06": -4.44, "DD-PBE0": -4.56}, "r²SCAN_lowest_sites": {"cell 1": {"from_its_crystal_eV": 1.14, "charge_correction_in_that_eV": 0.58, "film's_bonds_changed": {"broken": {"Zr–O": 2}, "made": {"Zr–O": 3}}, "neighbours_Å": "O 2.13, O 2.15, O 2.24, O 2.25, O 2.26, O 2.27, Zr 2.63", "guest's_Bader_charge_e": 1.64, "cell's_moment_μB": 2.0, "guest's_Hirshfeld_moment_μB": 1.75, "highest_filled_level": {"over_the_film's_valence_edge_eV": 2.18, "share_on_the_guest": 0.51}, "atoms_within_3.6_Å_of_the_guest_xyz": "O -1.09 1.77 0.50; O -0.02 1.08 -1.86; O -1.83 -1.26 -0.24; O 2.09 0.81 0.23; O 0.55 -0.41 2.15; O 0.29 -1.75 -1.42; Zr 0.72 2.52 -0.21; Si -1.15 -2.47 -1.10; Si 3.26 -0.27 -0.17; O -1.67 -1.90 2.20; Si -0.46 -1.21 3.09; O 1.16 2.60 1.83; Si -0.67 0.76 -3.31; O 3.07 -1.46 0.95; O 3.05 -0.73 -1.70"}, "cell 2": {"from_its_crystal_eV": 1.26, "charge_correction_in_that_eV": 0.66, "film's_bonds_changed": "none", "neighbours_Å": "O 2.18, O 2.20, O 2.23, O 2.26", "guest's_Bader_charge_e": 1.49, "cell's_moment_μB": 4.0, "guest's_Hirshfeld_moment_μB": 3.41, "highest_filled_level": {"over_the_film's_valence_edge_eV": 1.34, "share_on_the_guest": 0.72}, "atoms_within_3.6_Å_of_the_guest_xyz": "O -0.77 1.37 1.51; O 1.41 -0.07 1.69; O -1.58 0.75 -1.39; O 0.73 -1.52 -1.52; Si -0.16 2.84 1.08; O -0.27 3.01 -0.50; Si 1.93 -0.73 -2.32; O -0.45 -2.05 2.38; Zr -0.04 -0.28 3.20; O 2.82 1.66 -0.16; O 1.28 0.58 -2.96; Zr -2.73 -0.66 -2.18"}}}, "+3": {"mean_from_its_crystal_eV": {"r²SCAN": 0.93, "r²SCAN+rVV10": 0.84, "PBEsol": 1.7}, "mean_from_the_free_atom_eV": {"r²SCAN": -4.68, "r²SCAN+rVV10": -5.15, "PBEsol": -5.42, "HSE06": -4.97, "DD-PBE0": -5.16}, "r²SCAN_lowest_sites": {"cell 1": {"from_its_crystal_eV": 0.19, "charge_correction_in_that_eV": 0.89, "film's_bonds_changed": {"broken": {"Zr–O": 10}, "made": {"Zr–O": 9, "Si–O": 1}}, "neighbours_Å": "O 1.97, O 1.97, O 2.02, O 2.15, O 2.20", "guest's_Bader_charge_e": 1.95, "cell's_moment_μB": 3.0, "guest's_Hirshfeld_moment_μB": 2.33, "highest_filled_level": {"over_the_film's_valence_edge_eV": 2.13, "share_on_the_guest": 0.63}, "atoms_within_3.6_Å_of_the_guest_xyz": "O 0.20 -1.77 -0.83; O -0.97 -0.93 1.45; O 1.80 -0.53 0.76; O -1.77 0.60 -1.05; O 0.35 1.93 -1.00; Si -0.78 1.45 -2.14; O -0.09 0.34 -3.09; Si -1.44 -0.35 2.84; Si -0.85 -2.89 -1.20; Si 2.23 -1.86 1.65; O -0.50 0.87 3.36; Si -3.38 0.20 -1.10; O 2.40 1.88 1.86"}, "cell 2": {"from_its_crystal_eV": 1.67, "charge_correction_in_that_eV": 1.37, "film's_bonds_changed": {"broken": {"Zr–O": 1}}, "neighbours_Å": "O 1.93, O 2.00, O 2.19, O 2.21, O 2.70, O 2.79", "guest's_Bader_charge_e": 1.91, "cell's_moment_μB": 3.0, "guest's_Hirshfeld_moment_μB": 2.48, "highest_filled_level": {"over_the_film's_valence_edge_eV": 0.58, "share_on_the_guest": 0.66}, "lowest_empty_level": {"over_the_film's_valence_edge_eV": 3.0, "share_on_the_guest": 0.45}, "atoms_within_3.6_Å_of_the_guest_xyz": "O 0.49 -0.62 1.77; O 1.46 1.37 0.06; O -1.50 0.83 1.37; O 1.64 -0.79 -1.24; Si 0.55 -1.14 -2.37; O -0.54 -2.09 -1.63; O -0.19 0.24 -2.77; Si -1.37 2.43 1.07; O -1.51 2.63 -0.50; Si 1.60 2.63 1.05; O 0.09 3.05 1.54; Zr -1.22 -0.63 3.15; Zr 3.40 0.30 -0.71; O 3.26 -0.48 1.27; O -3.10 0.57 -1.62"}}}, "+4": {"mean_from_its_crystal_eV": {"r²SCAN": 0.72, "r²SCAN+rVV10": 0.62, "PBEsol": 1.02}, "mean_from_the_free_atom_eV": {"r²SCAN": -4.9, "r²SCAN+rVV10": -5.37, "PBEsol": -6.1, "HSE06": -5.18, "DD-PBE0": -5.27}, "r²SCAN_lowest_sites": {"cell 1": {"from_its_crystal_eV": -0.27, "charge_correction_in_that_eV": 1.62, "film's_bonds_changed": {"broken": {"Zr–O": 11}, "made": {"Zr–O": 10, "Si–O": 1}}, "neighbours_Å": "O 1.85, O 1.90, O 1.99, O 2.00, O 2.16", "guest's_Bader_charge_e": 2.32, "cell's_moment_μB": 2.0, "guest's_Hirshfeld_moment_μB": 1.57, "highest_filled_level": {"over_the_film's_valence_edge_eV": 0.92, "share_on_the_guest": 0.62}, "lowest_empty_level": {"over_the_film's_valence_edge_eV": 2.98, "share_on_the_guest": 0.56}, "atoms_within_3.6_Å_of_the_guest_xyz": "O -0.94 -0.28 1.57; O 0.27 -1.70 -0.81; O 0.33 1.76 -0.85; O 1.81 -0.35 0.76; O -1.83 0.64 -0.95; Si -0.85 1.50 -2.03; O -0.20 0.43 -3.04; Si -0.94 -2.72 -1.14; Si 2.27 -1.64 1.73; O -2.03 -2.63 0.02; Si -1.43 0.09 3.04"}, "cell 2": {"from_its_crystal_eV": 1.7, "charge_correction_in_that_eV": 2.06, "film's_bonds_changed": {"broken": {"Zr–O": 6}, "made": {"Zr–O": 5}}, "neighbours_Å": "O 1.84, O 1.90, O 1.91, O 2.11, O 2.16, O 2.41", "guest's_Bader_charge_e": 2.33, "cell's_moment_μB": 0, "highest_filled_level": {"over_the_film's_valence_edge_eV": 0.81, "share_on_the_guest": 0.51}, "lowest_empty_level": {"over_the_film's_valence_edge_eV": 2.27, "share_on_the_guest": 0.59}, "atoms_within_3.6_Å_of_the_guest_xyz": "O -1.63 0.69 0.51; O 0.91 -1.22 1.14; O 1.46 0.07 -1.23; O 1.34 1.37 0.88; O -0.65 -1.77 -1.05; O -0.75 1.54 -1.70; Zr -0.79 -0.40 -2.71; O -1.14 -0.38 2.95; Zr 3.09 1.02 -0.40; Si -1.10 -3.14 -0.19; Si 1.07 2.48 2.07; O -0.50 2.39 2.55"}}}, "+5": {"mean_from_its_crystal_eV": {"r²SCAN": 1.58, "r²SCAN+rVV10": 1.47, "PBEsol": 1.85}, "mean_from_the_free_atom_eV": {"r²SCAN": -4.04, "r²SCAN+rVV10": -4.52, "PBEsol": -5.27, "HSE06": -4.32, "DD-PBE0": -4.39}, "r²SCAN_lowest_sites": {"cell 1": {"from_its_crystal_eV": 0.96, "charge_correction_in_that_eV": 2.93, "film's_bonds_changed": {"broken": {"Zr–O": 11, "Si–O": 1}, "made": {"Si–O": 2, "Zr–O": 9}}, "neighbours_Å": "O 1.76, O 1.83, O 1.90, O 2.11, O 2.17, O 2.27", "guest's_Bader_charge_e": 2.64, "cell's_moment_μB": 1.0, "guest's_Hirshfeld_moment_μB": 0.77, "highest_filled_level": {"over_the_film's_valence_edge_eV": 0.54, "share_on_the_guest": 0.57}, "lowest_empty_level": {"over_the_film's_valence_edge_eV": 1.69, "share_on_the_guest": 0.57}, "atoms_within_3.6_Å_of_the_guest_xyz": "O 0.21 1.57 -0.78; O -1.66 -0.66 -0.42; O 0.82 -1.18 -1.25; O -0.11 -1.56 1.41; O 1.66 0.00 1.39; O -1.22 1.15 1.53; Si 1.08 -1.01 2.56; Si 0.38 -2.40 -2.23; Zr -2.08 2.64 0.17; Si -0.82 1.18 3.13; O -0.03 -0.23 3.58; O 2.22 2.76 0.59"}, "cell 2": {"from_its_crystal_eV": 2.2, "charge_correction_in_that_eV": 3.04, "film's_bonds_changed": {"broken": {"Zr–O": 6}, "made": {"Zr–O": 6}}, "neighbours_Å": "O 1.82, O 1.84, O 1.87, O 2.04, O 2.17, O 2.50", "guest's_Bader_charge_e": 2.6, "cell's_moment_μB": 1.0, "guest's_Hirshfeld_moment_μB": 0.77, "highest_filled_level": {"over_the_film's_valence_edge_eV": 0.06, "share_on_the_guest": 0.57}, "lowest_empty_level": {"over_the_film's_valence_edge_eV": 1.53, "share_on_the_guest": 0.57}, "atoms_within_3.6_Å_of_the_guest_xyz": "O 0.77 -1.17 1.17; O -1.62 0.76 0.41; O 1.43 0.02 -1.20; O 1.26 1.38 0.82; O -0.75 -1.66 -1.18; O -0.81 1.41 -1.89; O -1.26 -0.37 2.84; Zr -1.03 -0.37 -3.06; Zr 3.06 1.05 -0.51; Si -1.22 -3.08 -0.38; Si 0.96 2.52 1.98; O -0.61 2.42 2.44"}}}}, "doubts": ["The cells are too small for a higher charge, which may be stabler.", "Some of these results are doubtful; see the notes after them."], "notes_on_the_results": {"doubts": ["At charge +2, the cells' sites rank quite differently in PBEsol than in r²SCAN, so the mean there is probably too high, and its levels unsure.", "At charge +4, the cells' sites rank quite differently in HSE06 and DD-PBE0 than in r²SCAN, so the mean there is probably too high, and its levels unsure."]}, "run_times": ["the guest's starting places, by geometry alone, 2 runs: 6 s each on 4 vCPUs (AMD EPYC).", "relaxations with a learned potential, and not DFT, 24 runs (109 atoms): 6 to 31 s each on one shared H100.", "relaxations at each charge, in r²SCAN at the searches' cutoff, in our DFT code, 2 runs (109 atoms): 342 to 347 s each on one H100.", "relaxations at each charge, in r²SCAN at the searches' cutoff, in our DFT code, 13 runs (109 atoms): 410 to 3,469 s each on 4 vCPUs (AMD EPYC, AMD EPYC 9755, Intel Xeon).", "relaxations of the film with the guest taken out, in r²SCAN at the searches' cutoff, in our DFT code, 6 runs (108 atoms): 194 to 755 s each on 4 vCPUs (AMD EPYC 9755).", "single points in r²SCAN, with the search for lower states, in our DFT code, 6 runs (108 atoms): 85 to 372 s each on 8 vCPUs (AMD EPYC 9755).", "single points in r²SCAN, then r²SCAN+rVV10, then PBEsol, with the search for lower states, in our DFT code, 14 runs (108 to 109 atoms): 109 to 374 s each on 8 vCPUs (AMD EPYC, AMD EPYC 9755).", "single points in HSE06, then DD-PBE0, with the search for lower states, in our DFT code, 2 runs (108 atoms): 16 to 18 s each on one H200.", "single points in HSE06, then DD-PBE0, with the search for lower states, in our DFT code, 12 runs (109 atoms): 31 to 43 s each on one H100.", "the free atom in r²SCAN, in our DFT code (1 atoms): 24 s on 8 vCPUs (AMD EPYC).", "the free atom in r²SCAN+rVV10, in our DFT code (1 atoms): 32 s on 8 vCPUs (AMD EPYC).", "the free atom in PBEsol, in our DFT code (1 atoms): 15 s on 8 vCPUs (AMD EPYC).", "the free atom in HSE06, in our DFT code (1 atoms): 23 s on 8 vCPUs (AMD EPYC).", "the free atom in DD-PBE0, in our DFT code (1 atoms): 25 s on 8 vCPUs (AMD EPYC).", "the guest's own crystal, relaxed in r²SCAN, in our DFT code (1 atoms): 11 s on 8 vCPUs (AMD EPYC).", "the guest's own crystal, relaxed in r²SCAN+rVV10, in our DFT code (1 atoms): 14 s on 8 vCPUs (AMD EPYC).", "the guest's own crystal, relaxed in PBEsol, in our DFT code (1 atoms): 8 s on 8 vCPUs (AMD EPYC)."]}